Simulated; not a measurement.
{"formula": "NaLi2Np3Se6", "space_group": "C2/m", "property": "relaxed structure and formation energy", "method": {"name": "r²SCAN", "program": "dft", "known_error": "On compounds of Pa to Cm in our tests, with or without rVV10, it missed over 50 measured formation enthalpies by 0.07 to 0.08 eV per atom and 147 volumes by 2.2% on average."}, "notes": ["A learned potential took the relaxation's first steps, and DFT finished it. No distortion of lower symmetry was looked for, except any that an order of spins or orbitals brings, so the crystal may be unstable against one.", "The values with spin–orbit coupling rest on a further run, with no atom moved and the spins started along c. All the others leave it out. With Pa to Cm we haven't tested the coupling's effect on the formation energy against measurement, and it can differ much between functionals and between programs.", "The hull is built from a list of measured and predicted phases of these elements, in the same method. Most of those were relaxed by a learned potential and then loosely by DFT, which in a few left the potential's cell as it was.", "In our tests the cohesive energies of Th to Cm missed by up to 1 eV per atom.", "A label such as Np1 counts that element's sites, in the structure's order.", "The formation energy is relative to bcc Na, bcc Li, α-Np and trigonal Se.", "Our list of phases has no other structure of this formula, so none was compared.", "A partly filled 5f shell has several states in r²SCAN, and a calculation can end in one that is up to 0.1 eV per atom above the lowest, with another gap and another ranking of the magnetic orders.", "The moments on neptunium are the spins alone, without the orbital moment, which opposes the spin and is usually as large or larger. The real moments on neptunium, and their order, may be quite different, or they may vanish.", "Neptunium has no stable isotope, so this crystal is radioactive.", "With spin–orbit coupling a gap in r²SCAN is usually too narrow, so it needn't be nearer the real one than the gap without.", "r²SCAN can choose the wrong magnetic order, or give one to a crystal that really has none."], "caution": "Some of these results are doubtful; see the notes after them.", "values": {"formation_energy_eV_per_atom": -1.758, "energy_above_hull_meV_per_atom": 15, "cohesive_energy_eV_per_atom": 4.46, "band_gap_eV": 0.71, "gap_is_direct": false, "least_direct_gap_eV": 0.78, "density_g_per_cm3": 6.61, "volume_Å3_per_atom": 25.58, "magnetic_order": "ferrimagnetic", "kind_of_order_is_decided_in_this_method": false, "net_moment_μB_per_formula_unit": 4.0, "formation_energy_with_spin_orbit_eV_per_atom": -1.708, "band_gap_with_spin_orbit_eV": 0.49, "dimensions_of_bonding": 3, "is_polar": false, "nearest_neighbours_Å": {"Li–Se": 2.92, "Np–Se": 2.92, "Na–Se": 2.97}, "neighbours": {"Na": "6 Se (2 at 2.97 and 4 at 2.98 Å) [NaSe₆ octahedron]", "Li": "6 Se (1 at 2.92, 3 at 2.93 and 2 at 2.96 Å) [LiSe₆ octahedron]", "Np1 and Np2": "6 Se at 2.92 to 2.96 Å [NpSe₆ octahedron]", "Se1": "3 Li (1 at 2.92 and 2 at 2.93 Å) and 3 Np (2 at 2.95 and 1 at 2.96 Å)", "Se2": "3 Np (1 at 2.92 and 2 at 2.95 Å), 2 Li at 2.96 Å and 1 Na at 2.97 Å", "Se3": "3 Np (2 at 2.92 and 1 at 2.96 Å), 1 Li at 2.93 Å and 2 Na at 2.98 Å"}, "lowest_mixture_of_other_formulas": [{"formula": "Np2Se3", "space_group": "Pnma", "share_of_atoms": 0.417, "formation_energy_eV_per_atom": -1.964, "structure_is_by_analogy": true}, {"formula": "NaNpSe2", "space_group": "R-3m", "share_of_atoms": 0.333, "formation_energy_eV_per_atom": -1.793, "structure_is_from": "OQMD"}, {"formula": "Li2Se", "space_group": "Fm-3m", "share_of_atoms": 0.25, "formation_energy_eV_per_atom": -1.429, "structure_is_from": "the Materials Project"}], "energy_above_that_mixture_meV_per_atom": 15}, "structure": {"cell": {"a": 17.995, "b": 4.236, "c": 8.212, "beta": 101.28}, "sites": [["Na", "2a", 0, 0, 0], ["Li", "4i", 0.3328, 0, 0.6652], ["Np", "2c", 0, 0, 0.5], ["Np", "4i", 0.3333, 0, 0.1682], ["Se", "4i", 0.1676, 0, 0.5823], ["Se", "4i", 0.1682, 0, 0.0831], ["Se", "4i", 0.4991, 0, 0.7451]], "relaxed_in": "r²SCAN", "before_relaxation": {"source": "a calculated one from the Alexandria database", "left_out_as_compressed": true, "compared_with": "the relaxed cell, which is over 3% larger"}}, "notes_on_the_results": {"notes": ["Through its 6 Se, Na shares edges with 2 Na, 4 Li and 6 Np, and corners with 6 Np. Through its 6 Se, Li shares edges with 2 Na, 4 Li and 6 Np, and corners with 6 Np. Through its 6 Se, Np1 shares edges with 2 Na, 4 Li and 6 Np, and corners with 4 Na and 2 Li. Through its 6 Se, Np2 shares edges with 2 Na, 4 Li and 6 Np, and corners with 1 Na and 5 Li.", "The magnetic order is undecided, since the lowest states are too close to rank with confidence.", "Relaxing the crystal in its magnetic order failed or led to another order, so its structure is not its own minimum.", "The band gap is indirect, from a point near k = (0.33, 0, −0.3) to the zone-boundary point k = (1, 0, 0). Both edges of the gap belong to the majority spin. The least direct gap within one spin lies at the zone-boundary point k = (1, 0, 0). r²SCAN puts the filled 5f levels of neptunium too high and the empty ones too low, so the real gap may be much wider than r²SCAN's. Here k is in the reciprocal axes of the conventional cell.", "Spin–orbit coupling changes the gap by at most a third, and on average narrows the direct gaps by under a third of the least one, so the bands are taken not to be inverted by it."]}, "run_times": {"relaxation_and_ground_state": ["The learned potential PET-OMat, first guess at the structure, which DFT may not use (12 atoms): 11 s on 4 vCPUs (AMD EPYC).", "r²SCAN single point (12 atoms, 36 k-points, spin-polarised): 4.2 min on 4 vCPUs (Intel Xeon).", "r²SCAN single point, 22 runs (spin-polarised): from 29 s (12 atoms, 80 k-points, light settings) to 51 min (24 atoms, 96 k-points) on 16 vCPUs, summing to 2.4 h.", "r²SCAN single point (24 atoms, 96 k-points, spin-polarised): 20 min on 32 vCPUs (Intel Xeon).", "r²SCAN relaxation, with its SCF unconverged, 5 runs (spin-polarised): from 2.8 min (12 atoms, 162 k-points) to 11 min (24 atoms, 96 k-points) on 16 vCPUs (Intel Xeon), summing to 32 min.", "r²SCAN relaxation, 5 runs (spin-polarised): from 6.1 min (24 atoms, 48 k-points, 5 steps) to 46 min (12 atoms, 192 k-points, 7 steps) on 16 vCPUs, summing to 2.0 h.", "r²SCAN relaxation, 3 runs (24 atoms, spin-polarised): from 4.7 min (48 k-points, 4 steps) to 21 min (96 k-points, 4 steps) on 32 vCPUs, summing to 44 min.", "r²SCAN single point, with its SCF unconverged, 2 runs (24 atoms, 96 k-points, spin-polarised): 10 to 12 min each on 16 vCPUs (Intel Xeon).", "r²SCAN single point with band energies, 7 runs (12 atoms, 150 k-points, spin-polarised): from 3.0 min (bands at 50 k-points) to 11 min (bands at 157 k-points) on 16 vCPUs (Intel Xeon), summing to 46 min.", "r²SCAN single point with band energies (12 atoms, 36 k-points, bands at 13 k-points, spin-polarised): 8.0 min on 4 vCPUs (Intel Xeon).", "r²SCAN+SOC single point with band energies, 2 runs (12 atoms, 36 k-points): 21 min (bands at 13 k-points) and 35 min (with a search for the band edges over many further k-points) on 16 vCPUs (Intel Xeon).", "Together these used 148 vCPU-hours."]}}